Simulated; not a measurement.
{"formula": "BaSrPd3P3", "space_group": "Immm", "property": "relaxed structure and formation energy", "method": {"name": "r²SCAN", "program": "dft", "known_error": "On compounds other than oxides and halides in our tests, it missed measured formation enthalpies by 0.06 eV per atom and volumes by 1.6% on average. Its competing phases and elements may have used any of our builds. Put on one zero, their energies agreed within 0.13 meV per atom in nine of ten, but about one magnetic run in fifty ended in another state."}, "notes": ["A learned potential took the relaxation's first steps, and DFT finished it. No distortion of lower symmetry was looked for, except any that an order of spins or orbitals brings, so the crystal may be unstable against one.", "The hull is built from a list of measured and predicted phases of these elements, in the same method. Most of those were relaxed by a learned potential and then loosely by DFT, which in a few left the potential's cell as it was.", "In our tests the cohesive energies of 22 transition metals missed by 0.4 eV per atom on average, and a compound carries its elements' errors in proportion.", "The states at the Fermi level are averaged over about 0.1 eV.", "A label such as Pd1 counts that element's sites, in the structure's order.", "Our list of phases has no other structure of this formula, so none was compared."], "values": {"formation_energy_eV_per_atom": -0.979, "energy_above_hull_meV_per_atom": 20, "cohesive_energy_eV_per_atom": 4.27, "band_gap_eV": 0.0, "states_at_fermi_level_per_eV_per_atom": 0.29, "unenhanced_sommerfeld_coefficient_mJ_per_K2_per_mol_of_atoms": 0.68, "density_g_per_cm3": 6.63, "volume_Å3_per_atom": 19.93, "magnetic_order": "none", "dimensions_of_bonding": 3, "is_polar": false, "nearest_neighbours_Å": {"P–P": 2.24, "Pd–P": 2.46, "Sr–Pd": 3.17, "Ba–P": 3.28}, "neighbours": {"Ba": "6 P (4 at 3.28 and 2 at 3.35 Å) and 8 Pd (4 at 3.30, 2 at 3.35 and 2 at 3.38 Å) [BaP₆ trigonal prism]", "Sr": "6 Pd (2 at 3.17, 2 at 3.26 and 2 at 3.28 Å) and 8 P (4 at 3.21 and 4 at 3.25 Å) [1 more P at 3.77 Å]", "Pd1": "4 P at 2.55 Å and 4 Pd at 3.03 Å", "Pd2": "4 P at 2.51 Å and 4 Pd at 3.03 Å", "Pd3": "4 P (2 at 2.47 and 2 at 2.54 Å), 4 Pd at 3.03 Å and 4 Sr (2 at 3.26 and 2 at 3.28 Å) [PdP₄ tetrahedron, angles 106 to 118°]", "Pd4": "3 P (2 at 2.46 and 1 at 2.56 Å) and 2 Sr at 3.17 Å [PdP₃ trigonal plane]", "P1": "5 Pd (2 at 2.51, 2 at 2.55 and 1 at 2.56 Å), 1 P at 2.69 Å and 4 Ba at 3.28 Å", "P2": "1 P at 2.24 Å, 4 Pd (2 at 2.47 and 2 at 2.54 Å) and 4 Sr at 3.25 Å", "P3": "1 P at 2.24 Å, 2 Pd at 2.46 Å, 4 Sr at 3.21 Å and 2 Ba at 3.35 Å"}, "lowest_mixture_of_other_formulas": [{"formula": "Sr2Pd4P3", "space_group": "I-4m2", "share_of_atoms": 0.562, "formation_energy_eV_per_atom": -0.967, "structure_is_by_analogy": true}, {"formula": "BaPdP2", "space_group": "Cmcm", "share_of_atoms": 0.25, "formation_energy_eV_per_atom": -0.993, "structure_is_from": "our own calculations"}, {"formula": "BaPdP", "space_group": "P2_1/c", "share_of_atoms": 0.188, "formation_energy_eV_per_atom": -1.107, "structure_is_from": "the Materials Project"}], "energy_above_that_mixture_meV_per_atom": 20}, "structure": {"cell": {"a": 4.243, "b": 4.324, "c": 34.766}, "sites": [["Ba", "4i", 0, 0, 0.0746], ["Sr", "4j", 0.5, 0, 0.1789], ["Pd", "2b", 0, 0.5, 0.5], ["Pd", "2d", 0.5, 0, 0.5], ["Pd", "4i", 0, 0, 0.2508], ["Pd", "4i", 0, 0, 0.3878], ["P", "4i", 0, 0, 0.4613], ["P", "4j", 0.5, 0, 0.2873], ["P", "4j", 0.5, 0, 0.3518]], "relaxed_in": "r²SCAN", "before_relaxation": {"source": "a calculated one, made by putting other elements into a structure from the Materials Project or the Crystallography Open Database and relaxing it with the learned potential PET-OMat", "space_group": "Immm", "cell": {"a": 4.252, "b": 4.349, "c": 35.109}, "sites": [["Ba", "4i", 0, 0, 0.075], ["Sr", "4j", 0.5, 0, 0.1791], ["Pd", "2b", 0, 0.5, 0.5], ["Pd", "2d", 0.5, 0, 0.5], ["Pd", "4i", 0, 0, 0.2513], ["Pd", "4i", 0, 0, 0.3882], ["P", "4i", 0, 0, 0.4607], ["P", "4j", 0.5, 0, 0.2871], ["P", "4j", 0.5, 0, 0.3517]]}}, "notes_on_the_results": {"notes": ["Through its 6 P, Ba shares faces with 2 Ba, edges with 2 Ba, 2 Sr and 8 Pd, and corners with 4 Ba (Ba–P–Ba 135°), 4 Sr and 8 Pd. Through its 8 P, Sr shares faces with 4 Sr, edges with 2 Ba, 4 Sr and 6 Pd, and corners with 4 Ba and 12 Pd. Through their 4 P, Pd1 and Pd2 each share edges with 4 Ba and 6 Pd, and corners with 8 Ba and 4 Pd (Pd–P–Pd 122°). Through its 4 P, Pd3 shares edges with 4 Sr and 4 Pd, and corners with 8 Sr and 4 Pd (Pd–P–Pd 117 to 118°). Through its 3 P, Pd4 shares edges with 4 Ba and 2 Sr, and corners with 4 Sr and 6 Pd (Pd–P–Pd 119 to 122°).", "The formation energy is relative to bcc Ba, fcc Sr (ferromagnetic in r²SCAN, unlike the real metal; the moments lower that metal by about 8 meV per Sr atom), fcc Pd (ferromagnetic in r²SCAN, unlike the real metal; the moments lower that metal by about 10 meV per Pd atom) and black P (measured enthalpies usually start from red P or else from white P, which lies higher).", "No lower state came from starting with parallel or opposed spins.", "Its electrons could fill whole bands, but these overlap the next by at least 1.67 eV."]}, "run_times": {"relaxation_and_ground_state": ["The learned potential PET-MAD, first guess at the structure, which DFT may not use (16 atoms): 12 s on 4 vCPUs (Intel Xeon).", "r²SCAN single point, 2 runs (16 atoms): 22 s (144 k-points, light settings) and 25 s (49 k-points, spin-polarised) on 4 vCPUs (AMD EPYC).", "r²SCAN single point, 10 runs: from 9 s (16 atoms, 200 k-points, light settings) to 47 s (32 atoms, 100 k-points, spin-polarised, light settings) on 16 vCPUs (AMD EPYC), summing to 4.0 min.", "r²SCAN relaxation (16 atoms, 144 k-points, 5 steps): 20 s on 16 vCPUs (AMD EPYC).", "r²SCAN single point with band energies (16 atoms, 160 k-points, bands at 146 k-points): 16 s on 16 vCPUs (AMD EPYC).", "Together these used 78 vCPU-minutes."]}}